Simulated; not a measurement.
{"formula": "Ni2RhSe4", "space_group": "P-1", "property": "optical response and colour of a metal", "method": {"name": "r²SCAN", "program": "dft", "known_error": "In our tests on 21 metals, its reflectance near 633 nm missed the measured one by 4 percentage points in the median, but by 19 to 28 in copper, TiN and AuAl₂, and in an earlier test by 38 in VN."}, "notes": ["The spectrum is that of independent particles, without local fields or spin–orbit coupling. The free electrons' damping isn't calculated, but taken as 0.1 eV. The transitions between bands are smeared by 0.1 eV, and their lifetimes, which would smooth peaks and dips, are left out.", "A reflectance is a flat surface's at normal incidence, and the colour is that of its mirror reflection in daylight. They and ε are means over polarisations. The film is free-standing and has that mean ε, and the sunlight is AM1.5G. The sphere is far smaller than the wavelength, and a value for a range is a mean over photon energy.", "The lowest plasmon is taken as the first energy at which ε₁ rises through zero with an ε₂ under 2, or under 5 if that zero is sharp. The strongest peak of energy loss can lie far higher. Over 8 eV ε₁ often grazes zero, so the plasmon can be many eV wide, and another zero could have counted. Its energy hasn't been tested against measurement."], "caution": "The crystal's structure or ground state is in some doubt; see the notes after the results.", "values": {"unscreened_plasma_energy_of_free_electrons_eV": 2.8, "least_unscreened_plasma_energy_over_polarisations_eV": 2.38, "polarisation_of_plasmon_and_onset": "in the direction in which the crystal conducts best", "lowest_plasmon_eV": 20.91, "interband_onset_eV": null, "reflectance_percent": {"450 nm": 49, "550 nm": 52, "633 nm": 51, "650 nm": 51}, "permittivity_at_633_nm": {"ε1": 2.2, "ε2": 19}, "interband_ε2": {"0.5 eV": 39, "0.75 eV": 39, "1 eV": 30, "1.25 eV": 25, "1.5 eV": 22, "2 eV": 19, "3 eV": 11, "5 eV": 5.6}, "colour_CIELAB": {"L*": 77, "a*": -1, "b*": 3, "C*": 3}, "sunlight_absorbed_by_an_opaque_piece_percent": 47, "daylight_through_a_10_nm_film_percent": 25, "width_of_hyperbolic_range_eV": 0.0, "absorption_of_a_small_sphere_in_water_um2_per_um3": {"400 to 700 nm": 18, "700 to 1350 nm": 5.6}, "mean_interband_ε2_from_800_to_2500_nm": 30}, "structure": {"cell": {"a": 3.862, "b": 6.027, "c": 6.008, "alpha": 64.72, "beta": 85.35, "gamma": 77.42}, "sites": [["Ni", "2i", 0.3609, 0.4458, 0.3173], ["Rh", "1a", 0, 0, 0], ["Se", "2i", 0.0918, 0.7505, 0.4564], ["Se", "2i", 0.4117, 0.2548, 0.0374]], "relaxed_in": "r²SCAN", "starting_structure": "a calculated one from the Alexandria database"}, "ground_state": {"method": "r²SCAN", "program": "dft", "energy_above_hull_meV_per_atom": 28, "magnetic_order": "none"}, "notes_on_the_results": {"notes": ["The free electrons' plasma energy is 2.80 eV (3.0 at 42° from a, 2.9 at 52° from a and 2.4 at 52° from b). The plasmon is given for light polarised in the direction in which the crystal conducts best. That polarisation's ε₁ first rises through zero at 0.55 eV, but with an ε₂ of 43 that is too damped to count as a plasmon. The lowest zero that is sharp, or has little loss, is the plasmon at 20.91 eV.", "For light polarised in the direction in which the crystal conducts best, the ε₂ of the transitions between bands is already over 1 at 0.3 eV, the lowest energy that is looked at, so no onset is given. A clear window, in which it stays under 1 just above the plasmon, is looked for only where the plasmon lies under 5 eV.", "At 633 nm, by axis, ε is −1.7 + 20i nearly perpendicular to the ab plane, 3.4 + 20i at 21° from b and 5.0 + 18i at 33° from a. Depending on the polarisation, the reflectance runs from 46 to 55%, a contrast of 9 points.", "The absorption of a small sphere of it in water has no strong, clear peak between 0.5 and 5 eV, but rises to 68 μm² per μm³ by 5 eV. The sphere's plasmon needs ε₁ near −3.5 and a small ε₂.", "From 1.84 eV to 6.54 eV, ε₁ is negative for one polarisation and positive for another, and that is the widest of several such stretches. But to count as hyperbolic it has to be larger in size than ε₂ in both, and no such range is 0.05 eV wide. Within that stretch it comes nearest at 5.33 eV, where ε is −2.0 + 5.2i at 8° from b and 1.6 + 4.1i at 50° from a.", "The remaining notes are on the crystal's structure and ground state.", "Another structure of this formula, one built by analogy with a form of Ni₂RhS₄, in space group Imma, lies 27 meV per atom below the crystal."]}, "run_times": {"this_property": ["r²SCAN single point with independent-particle optics (7 atoms, 504 k-points, 112 bands, k·p interpolation between the k-points): 78 s on 16 vCPUs (Intel Xeon)."]}}